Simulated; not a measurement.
{"material": "anatase TiO₂ with 2 Hf for Ti in 8 formula units, with its cations in a quasi-random order, stress-free", "wanted": "its permittivity, soft modes and gap, as a capacitor's dielectric", "series": ["anatase TiO₂ with 2 M for Ti in 8 formula units, with its cations in a quasi-random order, stress-free: M changes", "anatase TiO₂ with n times 1 Hf for Ti, with its cations in a quasi-random order, stress-free: the share changes"], "method": "Plane-wave PAW DFT in VASP 6.6.1 (a patched build, r10), at 0 K and without spin, in a neutral periodic cell, Ti₆Hf₂O₁₆. It has a cutoff of 600 eV, mostly the GW potentials, a correction for Pulay stress, and 8 k-points, moved a quarter of a step off Γ. Its cations' order is the one in that cell whose pair correlations are nearest to a random alloy's. The learned potential PET-MAD searched for distortions from 34 shaken starts, and PBEsol relaxed its lowest minimum. Each functional relaxed the atoms and the lattice itself, and went on downhill wherever a vibration at Γ was unstable, alone or with a strain, whose stiffness was taken from the learned potential. So only distortions with this cell's period were tried. Force constants are by central differences: along all 69 directions in PBEsol, and along the soft and polar ones (17 in r²SCAN+rVV10 and 17 in the LDA) in the others, with PBEsol's between the rest. Optical permittivities and Born charges are by perturbation theory, which VASP doesn't have for meta-GGAs. So each permittivity that is labelled r²SCAN+rVV10 has that functional's structure and forces, but PBEsol's optical part and Born charges on that structure. For fields of 1 MV/cm, the atoms are relaxed at fixed strain under the field's forces on their zero-field Born charges, with the symmetry that the field leaves. Gaps are on a finer mesh through Γ. A hybrid's is for the r²SCAN+rVV10 structure, as PBEsol's gap there plus the hybrid's change from it on a coarse mesh. The dielectric-dependent hybrid is PBE0 with its share of exact exchange set to 1 over PBEsol's mean optical permittivity there.", "definitions": "Permittivities are relative and at fixed strain, for one domain with classical ions at 0 K, and have no part from moving walls, hopping defects or carriers. a, b and c are the conventional axes of the ideal anatase structure, as this cell deforms them. Where it shears them, values along a, b and c are along the three perpendicular directions that lie nearest to them. A mean is a third of the trace. A numerical range is for every force constant being 0.1 eV/Å² stiffer or softer, and a permittivity is given as over a value where a direction that carries a dipole is too flat to resolve. The permittivity between two fields is the change in electric displacement over the change in field, each applied to the relaxed cell. An axis's soft mode is the lowest transverse vibration that gives at least a tenth of the ions' permittivity along it, or else the one that gives most. Where several give about a tenth, a slight change in the forces can change which that is. A negative frequency is an imaginary one. A polar distortion is one that allows a polarisation which the ions on their ideal sites wouldn't, and may be only a dopant's off-centring. Shifts are from the nearest ideal sites, less the anions' mean shift. Their polarisation has no part from the electrons, and includes that of the atoms that move around a dopant or vacancy, which isn't ferroelectricity. Space groups hold within 0.012 Å, and coordinations are Hoppe's effective ones. A cell's framework is the bonds of the cations on Ti's sites, up to 1.3 times each one's mean length. The cell counts as its phase while it keeps most of the ideal framework's bonds, gains few others, and keeps roughly its shape, so it may be tilted, distorted, or rebuilt around a dopant.", "known_errors": ["Against measurements, where the first method is judged by marks that were set beforehand. In these checks alone, a cell with any polar distortion counts as having a 1/ε of 0, since none of the measured crystals is ferroelectric.", "1/ε of rutile, anatase, SnO₂ and GeO₂ at room temperature, in r²SCAN+rVV10, PBEsol and the LDA: 7 values are off by a mean 27%, 31% and 21%, or with signs −23%, −31% and −19% (mark 20%). That misses.", "1/ε of rutile, titanates and BaZrO₃ under 50 K, in r²SCAN+rVV10, PBEsol and the LDA: 6 values are off by a mean 32%, 49% and 31%, or with signs −27%, −49% and −2.7% (mark 20%). That misses.", "1/ε between undoped oxides or their axes, in r²SCAN+rVV10, PBEsol and the LDA: 20 changes are off by 23%, 24% and 26% of their mean size (mark 50%); the sign is right in 20, 20 and 20 of 20 (mark 80%). That passes. Scored again afterwards, with each polar cell's own permittivity: 20 changes are off by 24%, 26% and 26% of their mean size; the sign is right in 20, 19 and 20 of 20.", "1/ε with doping or alloying, in rutile, perovskites and MgO, where Al in rutile has only a sign, in r²SCAN+rVV10, PBEsol and the LDA: 7 changes are off by 132%, 122% and 136% of their mean size (mark 50%); the sign is right in 8, 5 and 7 of 10 (mark 80%). That misses. Scored again afterwards, with each polar cell's own permittivity: 7 changes are off by 62%, 72% and 63% of their mean size; the sign is right in 8, 6 and 7 of 10.", "SrTiO₃'s permittivity between ±1 MV/cm at room temperature, from a fit that is probably extrapolated, and which of two directions in rutile a field lowers more, in r²SCAN+rVV10, PBEsol and the LDA: 1 value is off by 39%, 54% and 17%, or with signs 39%, 54% and 17% (mark 30%); the sign is right in 1, 1 and 1 of 1 (mark 100%). That misses.", "Undoped oxides' soft modes at room temperature, in r²SCAN+rVV10, PBEsol and the LDA: 11 values are off by a mean 17%, 27% and 15%, or with signs −14%, −27% and −9% (mark 15%). That misses.", "Undoped oxides' lattice constants at room temperature, in r²SCAN+rVV10, PBEsol and the LDA: 12 values are off by a mean 0.2%, 0.3% and 1.2%, or with signs −0.2%, −0.3% and −1.2% (mark 0.5%). That passes.", "Undoped oxides' optical permittivity, which for the first method is PBEsol's on its structure, in r²SCAN+rVV10, PBEsol and the LDA: 7 values are off by a mean 15%, 16% and 15%, or with signs 15%, 16% and 15% (mark 10%). That misses.", "Undoped oxides' gaps, mostly optical ones, in HSE06, the dielectric-dependent hybrid, r²SCAN+rVV10, PBEsol and the LDA: 18 values are off by a mean 8%, 6%, 29%, 42% and 40%, or with signs −2.6%, 3.0%, −29%, −42% and −40% (mark 10%); 11 changes are off by 38%, 20%, 38%, 48% and 43% of their mean size (mark 50%); the sign is right in 10, 11, 10, 9 and 10 of 11 (mark 80%). That passes.", "A ferroelectric cell's permittivity is that of one frozen domain. So a dopant or strain that makes it more polar can lower it here, and yet raise it at room temperature, by bringing the Curie point nearer. No such permittivity has a check against measurements.", "A finer k-mesh moved a soft mode's force constant by up to 0.1 eV/Å² in rutile, anatase and SrTiO₃, which is about 3% of a permittivity of 100, and 30% of one of 1,000. Equivalent axes can differ by as much. Four cases were repeated whole on finer meshes, which moved their gaps by under 1%.", "In the first 63 repeats in Quantum ESPRESSO, with other potentials, PBEsol's 1/ε differed by a median 3%. Soft crystals differed more: KTaO₃'s permittivity was about 330 here and 2,500 there, and BaO's 109 and 75.", "A doped cell is one arrangement, and not an average over them. So the arrangement, and the cell's shape, can decide the sign of a change, and of a trend with the share.", "The learned potential slightly favours polar forms. Of the first 135 cells that were searched again from another seed, two ended lower, by 1 and 4 meV per formula unit. "], "static_permittivity_along_a_b_c": {"r²SCAN+rVV10": [92.7, 49.4, 22.8], "PBEsol": [117, 53.9, 24.3], "LDA": [73.3, 44.3, 22.2]}, "mean_static_permittivity": {"r²SCAN+rVV10": 55.0, "PBEsol": 65.0, "LDA": 46.6}, "optical_permittivity_along_a_b_c": {"PBEsol on the r²SCAN+rVV10 structure": [6.17, 6.05, 5.57], "PBEsol": [6.16, 6.03, 5.56], "LDA": [6.2, 6.07, 5.58]}, "along a (the most polarisable axis in PBEsol)": {"static_permittivity's_numerical_range": {"r²SCAN+rVV10": [88.9, 96.9], "PBEsol": [110, 124], "LDA": [71.1, 75.7]}, "permittivity_between_fields_of_±1_MV_per_cm": {"r²SCAN+rVV10": 81.2, "PBEsol": 95.4, "LDA": 68.4}, "polarisation_gained_in_each_field_uC_per_cm2": {"r²SCAN+rVV10": [7.1, 7.1], "PBEsol": [8.36, 8.36], "LDA": [5.97, 5.97]}, "energy_stored_in_each_field_J_per_cm3": {"r²SCAN+rVV10": [3.33, 3.33], "PBEsol": [3.69, 3.69], "LDA": [2.88, 2.88]}}, "soft_mode_along_a_b_c_per_cm": {"r²SCAN+rVV10": [106, 56, 311], "PBEsol": [89, 53, 300], "LDA": [116, 53, 317]}, "its_share_of_the_ions'_permittivity": {"r²SCAN+rVV10": [0.56, 0.12, 0.56], "PBEsol": [0.65, 0.13, 0.54], "LDA": [0.53, 0.1, 0.55]}, "the_cell's_lowest_and_highest_optical_vibration_per_cm": {"PBEsol": [24, 833]}, "gap_eV": {"r²SCAN+rVV10": 2.55, "PBEsol": 2.17, "LDA": 2.14, "HSE06": 3.71, "dielectric-dependent hybrid": 3.69}, "dielectric-dependent_hybrid's_share_of_exact_exchange": 0.169, "space_group": {"r²SCAN+rVV10": "C2/m", "PBEsol": "P-1", "LDA": "C2/m"}, "a_b_c_A": {"r²SCAN+rVV10": [3.822, 3.827, 9.818], "PBEsol": [3.817, 3.823, 9.848], "LDA": [3.789, 3.794, 9.765]}, "angles_deg": {"r²SCAN+rVV10": [90.1, 90.0, 90.0], "PBEsol": [90.1, 90.0, 90.0], "LDA": [90.1, 90.0, 90.0]}, "volume_per_formula_unit_A3": {"r²SCAN+rVV10": 35.9, "PBEsol": 35.92, "LDA": 35.1}, "mean_polar_shift_of_Ti_along_a_b_c_A": {"r²SCAN+rVV10": [0.0, 0.0, 0.0], "PBEsol": [0.0, 0.0, 0.0], "LDA": [0.0, 0.0, 0.0]}, "what_explains_them_in_r²SCAN+rVV10": {"by_element": {"Ti": {"mean_bond_A": 1.952, "shortest_bond_A": 1.896, "coordination": 5.9, "largest_shift_A": 0.07, "mean_PBEsol_born_charge_along_a_b_c_e": [6.39, 6.21, 5.38]}, "Hf": {"mean_bond_A": 2.053, "shortest_bond_A": 2.028, "coordination": 6.0, "largest_shift_A": 0.06, "mean_PBEsol_born_charge_along_a_b_c_e": [5.79, 5.96, 5.6]}, "O": {"largest_shift_A": 0.14, "mean_PBEsol_born_charge_along_a_b_c_e": [-3.12, -3.08, -2.72]}}, "framework's_bonds": {"ideal": 48, "lost": 0, "new": 0}, "valence_edge": {"over_the_mean_potential_at_the_oxygen_cores_eV": 122.26, "elements'_shares": {"O": 0.97}}, "conduction_edge": {"over_the_mean_potential_at_the_oxygen_cores_eV": 124.81, "elements'_shares": {"Ti": 0.97}}}, "changes": {"from": "anatase TiO₂, stress-free", "1000 over the mean static permittivity": {"r²SCAN+rVV10": -2.8, "PBEsol": -3.9, "LDA": -0.9, "methods_agree_on_the_sign": "yes"}, "the permittivity between fields of ±1 MV/cm along the most polarisable axis": {"r²SCAN+rVV10": 23.9, "PBEsol": 32.8, "LDA": 15.3, "methods_agree_on_the_sign": "yes"}, "the gap, in eV": {"r²SCAN+rVV10": 0.0, "PBEsol": 0.03, "LDA": 0.03, "HSE06": 0.02, "dielectric-dependent hybrid": 0.19, "methods_agree_on_the_sign": "too close to tell"}}, "r²SCAN+rVV10_structure": {"cell_A": [[3.822, 3.827, -0.004], [3.822, -3.827, 0.003], [0.0, 0.009, -9.818]], "fractional_positions": {"Ti": "0.0023 0.5032 0.4933; 0.4968 0.9977 0.4933; 0.2477 0.2468 0.2567; 0.0024 0.9976 0.0060; 0.2476 0.7524 0.7440; 0.7532 0.7523 0.2567", "Hf": "0.7522 0.2478 0.7437; 0.4978 0.5022 0.0063", "O": "0.0020 0.5017 0.2939; 0.0080 0.5086 0.6956; 0.0086 0.9914 0.7954; 0.4983 0.9980 0.2939; 0.2420 0.2414 0.0544; 0.2480 0.2483 0.4561; 0.4914 0.9920 0.6956; 0.0003 0.9997 0.2148; 0.2497 0.7503 0.5352; 0.2414 0.7586 0.9546; 0.4917 0.5083 0.7918; 0.7496 0.2504 0.5306; 0.7586 0.7580 0.0544; 0.7517 0.7520 0.4561; 0.7583 0.2417 0.9582; 0.5004 0.4996 0.2194"}}, "notes_on_the_results": {"doubts": ["The functionals end in different space groups, which adds to their differences."]}, "run_times": ["a search with the learned potential PET-MAD (24 atoms): 115 s on 16 vCPUs (AMD EPYC).", "PBEsol relaxation in VASP, 2 runs (24 atoms): 313 to 446 s each on 16 vCPUs (AMD EPYC).", "PBEsol forces on displaced atoms in VASP, 3 runs (24 atoms): 1,018 to 2,352 s each on 16 vCPUs (AMD EPYC, Intel Xeon).", "r²SCAN+rVV10 relaxation in VASP (24 atoms): 1,289 s on 16 vCPUs (Intel Xeon).", "PBEsol permittivity and Born charges by perturbation theory in VASP, 2 runs (24 atoms): 589 to 819 s each on 16 vCPUs (AMD EPYC).", "r²SCAN+rVV10 forces on displaced atoms in VASP, 2 runs (24 atoms): 1,060 to 1,147 s each on 16 vCPUs (AMD EPYC, Intel Xeon).", "r²SCAN+rVV10 relaxation under constant forces in VASP (24 atoms): 643 s on 16 vCPUs (Intel Xeon).", "r²SCAN+rVV10 levels on a fine mesh in VASP (24 atoms): 598 s on 16 vCPUs (AMD EPYC).", "PBEsol relaxation under constant forces in VASP (24 atoms): 313 s on 16 vCPUs (AMD EPYC).", "PBEsol levels on a fine mesh in VASP, 2 runs (24 atoms): 356 to 421 s each on 16 vCPUs (AMD EPYC).", "LDA relaxation in VASP (24 atoms): 373 s on 16 vCPUs (AMD EPYC).", "LDA forces on displaced atoms in VASP (24 atoms): 426 s on 16 vCPUs (Intel Xeon).", "LDA permittivity and Born charges by perturbation theory in VASP (24 atoms): 444 s on 16 vCPUs (Intel Xeon).", "LDA relaxation under constant forces in VASP (24 atoms): 195 s on 16 vCPUs (AMD EPYC).", "LDA levels on a fine mesh in VASP (24 atoms): 261 s on 16 vCPUs (Intel Xeon).", "HSE06 single point in VASP (24 atoms): 857 s on 32 vCPUs (Intel Xeon).", "dielectric-dependent hybrid single point in VASP (24 atoms): 1,032 s on 32 vCPUs (AMD EPYC)."]}